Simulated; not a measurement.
{"material": "amorphous Al₆₂Zr₃₈ oxide", "family": "amorphous high-κ oxides", "design": {"base": "Al", "second": "Zr", "second_percent": 38, "third": null, "third_percent": 0, "fourth": null, "fourth_percent": 0, "nitrogen": 0}, "nominal_atomic_percent": {"Al": 23.05, "O": 62.83, "Zr": 14.13}, "method": "One cell of this glass, which learned potentials quenched from the melt and DFT then relaxed. One cell's values scatter about the glass's. Springs kept the hot anions from pairing. So fast a quench leaves more disorder than a real glass has, and the composition may really crystallise or unmix. VASP then calculated the cells in r²SCAN+rVV10 at one k-point, without spin. A cell counts as relaxed if no force is over 0.15 eV/Å. A learned potential proposes how the ions follow a strain or a field, and directions in which it slides are pinned. That can leave one cell's modulus a fifth too high. The moduli are Voigt's averages, an upper bound. Neighbours are counted within 1.32 times the cation's usual distance to its three nearest anions, and their means are over the cations. The mean bond length averages each kind of bond's median. The formation energy is from the elements' crystals and molecules, whose runs had their own cutoff and k-meshes, with no correction. The electrons' responses are plain r²SCAN's. The spectrum is of independent electrons on a finer mesh, with the empty bands raised by HSE06's shift. Tauc's line is fitted where α is 30,000 to 200,000 per cm, and no gap is given where it ends well below the cells' lowest transitions. The index is at 633 nm, from ε∞ in a finite field, with that spectrum's dispersion.", "check_against_measurements": {"summary": "Against measurements on dense films and bulk glasses of oxides and oxynitrides, this method's mean error, and its root-mean-square error in a change, were: density 1% low and 5% (45 cases); Young's modulus 18% low and 21% (29 cases); index 1% high and 3% (34 cases); dielectric constant κ 3% low and 37% (76 cases); Tauc gap 13% low and 23% (31 cases, and 1 with no value). Over amorphous materials of all sorts, they were 1% high and 2% for 50 bond lengths, and 1% high and 13% for 53 coordination numbers. No formation energy or thermal conductivity was compared.", "properties": {"density": {"bar": "met", "least_change_taken_as_resolved": "12%"}, "Young's modulus": {"bar": "missed, with an error in a change of 21% (23% among films), against a bar of 11% and 64% for predicting no change", "least_change_taken_as_resolved": "26%"}, "refractive index": {"bar": "missed, with an error in a change of 4.1% among films, against a bar of 3.5% and 19% for predicting no change", "least_change_taken_as_resolved": "7%"}, "dielectric constant κ": {"bar": "missed, with an error in a change of 37% (45% among films), against a bar of 15% and 90% for predicting no change", "least_change_taken_as_resolved": "57%"}, "Tauc gap": {"bar": "missed, with an error in a change of 23%, against a bar of 9% and 39% for predicting no change", "least_change_taken_as_resolved": "26%"}, "mean bond length": {"bar": "missed, with an error in a change of 2.7% among films, against a bar of 2% and 22% for predicting no change", "least_change_taken_as_resolved": "4%"}, "mean coordination number": {"bar": "missed, with an error in a change of 13% (15% among films), against a bar of 10% and 69% for predicting no change", "least_change_taken_as_resolved": "17%"}}}, "known_limit": "In the comparison with measurements, five of nine films with much La or Zr had a calculated κ of 1.6 to 1.8 times the measured one, though two of LaLuO₃ had a third too little. So a rise in κ that comes from adding either may not be real.", "atoms_in_the_cell": {"Al": 22, "O": 61, "Zr": 14}, "density_g_per_cm3": 4.208, "youngs_modulus_gpa": 135.629, "mean_coordination": 5.167, "mean_bond_length_angstrom": 1.957, "formation_energy_ev_per_atom": -3.394, "static_dielectric_constant": 15.502, "refractive_index": 1.911, "tauc_gap_ev": 5.386, "bulk_modulus_gpa": 104.79, "shear_modulus_gpa": 52.803, "electronic_dielectric_constant": 3.562, "hse06_gap_between_levels_at_gamma_ev": 5.227, "failures": [], "structure_from_the_learned_potential": {"cubic_cell_side_angstrom": 10.416, "positions_angstrom": {"Al": [[0.836, 5.609, 2.524], [1.479, 9.419, 9.749], [4.896, 6.567, 8.626], [10.362, 8.366, 7.617], [2.724, 4.675, 9.125], [4.767, 0.585, 2.526], [6.219, 6.098, 4.536], [2.105, 1.664, 9.436], [7.796, 9.584, 8.984], [7.456, 0.86, 1.285], [2.566, 7.099, 0.697], [9.201, 7.535, 3.844], [7.508, 0.775, 4.447], [7.428, 8.055, 1.171], [1.378, 7.133, 5.241], [4.604, 4.193, 6.573], [0.097, 5.21, 7.053], [9.746, 1.287, 7.78], [3.495, 5.25, 4.071], [0.227, 3.754, 9.714], [10.045, 7.878, 0.54], [4.696, 8.44, 2.445]], "O": [[8.82, 5.044, 7.559], [5.593, 7.53, 5.413], [2.327, 4.78, 2.879], [0.595, 7.991, 9.199], [0.419, 2.117, 8.942], [0.953, 9.719, 3.316], [1.757, 1.314, 0.731], [9.407, 2.425, 6.462], [4.344, 4.064, 1.152], [8.275, 3.455, 4.048], [3.654, 7.082, 2.06], [1.579, 4.0, 0.379], [9.293, 0.878, 4.186], [0.893, 6.751, 1.152], [0.438, 6.903, 6.725], [0.121, 9.629, 0.483], [1.05, 4.738, 8.442], [3.855, 1.805, 3.493], [5.852, 4.916, 9.705], [4.939, 9.699, 1.228], [6.267, 9.374, 8.116], [3.465, 3.932, 5.242], [7.887, 6.663, 4.681], [9.359, 8.629, 5.253], [5.57, 7.509, 10.183], [8.65, 8.397, 7.961], [6.768, 3.0, 7.963], [1.388, 1.54, 5.551], [9.02, 1.61, 1.6], [2.815, 8.699, 0.144], [3.254, 2.963, 9.214], [8.187, 0.757, 8.387], [6.242, 7.596, 2.38], [3.942, 5.209, 7.807], [1.117, 2.257, 3.019], [8.466, 7.252, 10.302], [4.292, 1.665, 1.1], [10.042, 4.399, 2.563], [6.596, 6.621, 7.85], [1.865, 8.798, 5.7], [7.071, 9.956, 5.685], [9.06, 4.203, 10.249], [5.252, 0.935, 9.181], [4.31, 0.13, 6.262], [8.966, 8.068, 2.167], [2.552, 0.084, 8.864], [0.114, 10.144, 7.328], [7.234, 5.322, 1.438], [3.035, 6.666, 5.006], [0.454, 4.54, 5.499], [6.875, 2.447, 0.779], [5.122, 5.397, 3.389], [7.547, 9.724, 0.358], [4.542, 2.474, 6.93], [6.751, 1.955, 5.513], [0.395, 6.772, 3.822], [4.295, 9.526, 3.733], [4.052, 8.059, 7.896], [6.632, 0.643, 2.873], [3.406, 6.053, 10.015], [6.076, 4.818, 5.793]], "Zr": [[6.097, 0.982, 7.24], [7.4, 8.094, 6.347], [10.256, 2.996, 4.465], [8.3, 3.731, 1.87], [0.322, 0.63, 2.018], [5.247, 5.83, 1.231], [0.381, 10.188, 5.146], [3.362, 1.815, 5.402], [5.252, 2.814, 10.051], [7.72, 5.597, 9.275], [7.68, 3.61, 6.32], [2.744, 2.896, 1.794], [3.934, 8.611, 5.829], [4.549, 9.442, 9.556]]}}, "structure_relaxed_by_dft": {"cubic_cell_side_angstrom": 10.395, "positions_angstrom": {"Al": [[0.831, 5.589, 2.508], [1.488, 9.411, 9.744], [4.912, 6.517, 8.652], [10.366, 8.358, 7.606], [2.704, 4.69, 9.152], [4.759, 0.594, 2.524], [6.196, 6.094, 4.515], [2.105, 1.662, 9.382], [7.793, 9.575, 8.956], [7.427, 0.852, 1.258], [2.565, 7.11, 0.72], [9.154, 7.508, 3.813], [7.489, 0.775, 4.431], [7.327, 7.982, 1.104], [1.36, 7.11, 5.216], [4.576, 4.174, 6.59], [0.101, 5.203, 7.029], [9.725, 1.305, 7.748], [3.47, 5.209, 4.086], [0.233, 3.763, 9.694], [10.004, 7.858, 0.55], [4.699, 8.421, 2.507]], "O": [[8.805, 5.029, 7.516], [5.571, 7.523, 5.395], [2.32, 4.761, 2.874], [0.626, 7.979, 9.179], [0.426, 2.139, 8.896], [0.963, 9.695, 3.3], [1.729, 1.323, 0.694], [9.375, 2.421, 6.422], [4.345, 4.032, 1.139], [8.252, 3.483, 4.054], [3.65, 7.08, 2.084], [1.598, 4.044, 0.36], [9.271, 0.881, 4.15], [0.895, 6.746, 1.152], [0.417, 6.896, 6.699], [0.112, 9.607, 0.482], [1.048, 4.751, 8.422], [3.858, 1.835, 3.472], [5.814, 4.934, 9.665], [4.97, 9.651, 1.262], [6.27, 9.352, 8.089], [3.438, 3.901, 5.258], [7.871, 6.619, 4.685], [9.323, 8.607, 5.218], [5.678, 7.494, 10.242], [8.651, 8.395, 7.941], [6.747, 3.025, 7.946], [1.378, 1.542, 5.508], [8.989, 1.609, 1.575], [2.827, 8.709, 0.175], [3.247, 2.968, 9.204], [8.17, 0.769, 8.355], [6.232, 7.554, 2.446], [3.916, 5.201, 7.815], [1.124, 2.24, 2.994], [8.465, 7.209, 10.251], [4.273, 1.627, 1.074], [10.029, 4.364, 2.546], [6.59, 6.612, 7.838], [1.849, 8.772, 5.699], [7.065, 9.944, 5.671], [9.044, 4.19, 10.232], [5.26, 0.928, 9.167], [4.307, 0.118, 6.274], [8.906, 8.023, 2.134], [2.56, 0.08, 8.835], [0.114, 10.138, 7.298], [7.22, 5.319, 1.421], [3.023, 6.637, 5.012], [0.497, 4.532, 5.482], [6.85, 2.448, 0.759], [5.093, 5.348, 3.399], [7.527, 9.695, 0.339], [4.523, 2.456, 6.941], [6.709, 1.963, 5.479], [0.375, 6.752, 3.8], [4.271, 9.54, 3.756], [4.075, 8.026, 7.944], [6.623, 0.665, 2.859], [3.443, 6.071, 10.029], [6.027, 4.82, 5.79]], "Zr": [[6.09, 0.978, 7.22], [7.392, 8.075, 6.338], [10.259, 3.0, 4.446], [8.269, 3.715, 1.867], [0.307, 0.627, 2.008], [5.222, 5.802, 1.264], [0.364, 10.16, 5.125], [3.364, 1.789, 5.387], [5.251, 2.821, 9.99], [7.708, 5.568, 9.241], [7.651, 3.624, 6.268], [2.747, 2.868, 1.773], [3.915, 8.579, 5.883], [4.568, 9.431, 9.573]]}}, "run_times": ["melt and quench on the learned potential PET-MAD-S 1.6 (with VASP's single points, to correct its pressure), 6 runs (97 to 102 atoms): 4,311 to 9,813 s each on 4 vCPUs (AMD EPYC).", "r²SCAN+rVV10 relaxation in VASP, 6 runs (97 to 102 atoms): 277 to 813 s each on 16 vCPUs (AMD EPYC).", "r²SCAN response to a field in VASP, 4 runs (97 to 102 atoms): 607 to 1,801 s each on 16 vCPUs (AMD EPYC, Intel Xeon).", "r²SCAN+rVV10 force constants in VASP, 4 runs (97 to 102 atoms): 388 to 607 s each on 16 vCPUs (AMD EPYC).", "r²SCAN+rVV10 elastic constants in VASP, 6 runs (97 to 102 atoms): 540 to 832 s each on 16 vCPUs (AMD EPYC, Intel Xeon).", "HSE06 levels in VASP, 4 runs (97 to 102 atoms): 161 to 235 s each on 16 vCPUs (AMD EPYC).", "r²SCAN optical spectrum in VASP, 4 runs (97 to 102 atoms): 603 to 843 s each on 16 vCPUs (AMD EPYC)."]}